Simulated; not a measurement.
{"formula": "YPO4", "space_group": "I4_1/amd", "property": "point defect", "of": {"defect": "Ca on Y's site"}, "method": {"name": "r²SCAN supercell at one k-point, searched from several starting structures in PBEsol, relaxed in VASP, given its energies by single points in our DFT code, corrected for its size, and set against HSE06's band edges", "program": "VASP 6.6.1 for the supercells' structures, with our DFT code for their energies, our DFT code for the band edges and the permittivity, and pydefect 0.10.1 for the correction", "known_error": "Twenty-four acceptors' levels were 0.26 eV from measured ones on average, and mostly too deep, and localised holes were up to 0.8 eV too deep; formation energies were 0.5 eV off for Schottky and Frenkel pairs, nearly all in halides, and a like calculation of neutral oxygen vacancies was 0.8 eV off. All those tests but the oxygen vacancies' had VASP's energies for the supercells, and not our DFT code's. The cells weren't relaxed again in our DFT code, which would usually change the energies only slightly. A capture's relaxation and emission peak are more sensitive to that."}, "notes": ["Charges from +1 to −1 were calculated, in a supercell of 72 atoms whose images lie 9.8 Å apart. There, at one mean-value k-point, away from Γ, VASP relaxed eight defect structures with PBEsol, and then, with r²SCAN, the best at each charge that the defect held. A relaxation stops, often at its first step in the second functional, once it is predicted to gain under 4 meV more in the first or 8 meV in the second, and that gain is counted. One that runs out of steps may have up to 50 meV left. The size correction (after Kumagai and Oba) uses a static permittivity of 8.2 to 9.3 by axis.", "The remaining notes are on the crystal's structure and ground state.", "The gap in r²SCAN is typically 20 to 30% too narrow, by our tests."], "caution": "Some of these results are doubtful; see the notes after them.", "values": {"host_band_gap_eV": 7.82, "stable_charges": [0, -1], "further_charges_may_be_stable": true, "transition_levels": [{"charges": "0/-1", "above_valence_band_eV": 1.19, "below_conduction_band_eV": 6.63, "kind": "hole localised at the defect"}], "formation_energy_with_fermi_level_at_valence_band_top_eV": {"0": 1.65, "-1": 2.84}, "formation_energy_with_fermi_level_in_mid_gap_eV": -1.07, "growth_for_these_energies": {"favours_the_defect": "most", "chemical_potentials_from_elements_at_0_K_eV": {"Ca": -6.66, "Y": -9.4}, "in_equilibrium_with": ["O₂ gas at 1000 K and 1 bar", "solid Ca₂P₂O₇"]}, "unpaired_electrons": {"0": 1, "-1": 0}, "capture_of_a_carrier": {"charge_before": 0, "captures": "electron", "zero_phonon_line_eV": 6.63, "relaxation_energy_eV": 1.22, "mean_phonon_energy_meV": 79, "huang_rhys_factor": 15.4, "classical_barrier_to_nonradiative_capture_eV": 6.0, "emission_peak_if_radiative_eV": 5.41, "emission_width_at_300_K_eV": 0.77}}, "structure": {"origin_choice": 2, "cell": {"a": 6.904, "c": 6.026}, "sites": [["Y", "4a", 0, 0.75, 0.125], ["P", "4b", 0, 0.25, 0.375], ["O", "16h", 0, 0.0754, 0.2157]], "relaxed_in": "r²SCAN", "starting_structure": "a measured one from the Crystallography Open Database"}, "ground_state": {"method": "r²SCAN", "program": "our DFT code", "energy_above_hull_meV_per_atom": 0, "magnetic_order": "none"}, "notes_on_the_results": {"notes": ["Aligned by the mean electrostatic potential, HSE06's valence-band top lies 0.83 eV below r²SCAN's, and its conduction-band bottom 0.38 eV above r²SCAN's, whose gap is 6.61 eV with the supercell's settings. Unless it is said below, a deep level stays put while those edges move, so its depth changes by that edge's shift.", "The formation energies and levels are from single points in our DFT code with r²SCAN, at the same k-point, on the structures that VASP relaxed: the perfect cell's and the defect's at charges of 0 and −1, and also as the trapped hole distorts it. The elements' energies are our DFT code's too, as the chemical potentials are. The structures, the spins, the orbitals that decide which states count and the relaxation that follows a capture are VASP's. So are r²SCAN's own gap and band edges above, and the energy by which the perfect crystal traps a carrier, which therefore compares only roughly with the energies here.", "At the level (0/−1) the hole is localised on a single O (one with 1 Ca, 1 P and 1 Y neighbours). Its energy is taken from the orbital that it empties, in the distorted cell with that orbital filled, since r²SCAN would spread it out, and moves with the valence-band top from r²SCAN to HSE06. It isn't known whether the defect can turn positive, since no starting structure put a second hole into the first one's distortion.", "At a charge of −1, it has 8 O at 2.35 to 2.44 Å, where Y had 8 O at 2.31 to 2.38 Å. At a charge of 0 the defect has the localised hole. 68% of its orbital is on one O, with 14% on another O nearby. The first O's bond to P, of 1.53 Å, lengthens by 0.07 Å, its bond to Y, of 2.28 Å, lengthens by 0.20 Å, and its bond to Ca, of 2.44 Å, lengthens by 0.13 Å.", "At a charge of 0 the defect can capture an electron from the conduction-band bottom, which frees 6.63 eV. The atoms then move, by 2.3 amu^½ Å in mass-weighted distance, and give 1.22 eV to phonons, so the emission peaks at 5.41 eV. Of that relaxation, 0.39 eV is the correction for the cell's size, mostly for the ions' polarisation beyond it. The motion and its forces are only those within the cell. By the forces that set off that motion, the phonons' mean energy is 79 meV, and so the Huang–Rhys factor is 15. That makes the band 0.73 eV wide at half its height in the cold, and 0.77 eV at 300 K. The two states' parabolas cross 6.0 eV up, which is the classical barrier to capture without light. Any error in HSE06's gap passes into these energies. Stiff modes rule the phonons' mean energy, so the Huang–Rhys factor is a lower bound. The electron is taken from its band's edge, though by this method it first traps itself in this crystal, by 0.53 eV, which would lower the zero-phonon line by as much. In our tests in GaN, this method's emission peaks were 0.15 to 0.9 eV too low.", "By this method a hole also traps itself in the perfect crystal, by 0.53 eV, so no more than the rest of its depth binds it to the defect.", "O₂ is taken as no richer than at 1000 K and 1 bar, and all else is at 0 K. With the Fermi level less than 4.99 eV below the conduction-band bottom its energy is below zero, so it would form until it had pushed the Fermi level back.", "Only the nearest neighbours are listed, so longer bonds may be left out. HSE06 often makes so wide a gap too narrow, by a few tenths of an eV or, in the widest, by over 2 eV, so levels may lie further from one edge or both than is given, and one just inside the true gap may be missed. The edges' error also passes into the formation energies of charged states, and of those with a shallow or localised carrier.", "The remaining notes are on the crystal's structure and ground state.", "Learned potentials relaxed some other structures of this formula and put them higher, and DFT didn't calculate them, so one may still be lower."]}, "run_times": {"this_property": ["Our DFT code, r²SCAN single point, 5 runs: from 6 s (12 atoms, 4×4×4 k-mesh) to 66 s (72 atoms, 1 k-point, spin-polarised) on 4 vCPUs, summing to 2.3 min.", "Our DFT code, HSE06 single point with band energies (12 atoms, 32 k-points, bands at 3 k-points): 19 s on 16 vCPUs (AMD EPYC).", "Our DFT code, r²SCAN single point with band energies, 2 runs (12 atoms, 5×5×5 k-mesh): 7 s (bands at 4 k-points) and 12 s (bands at 16 k-points) on 4 vCPUs.", "Our DFT code, r²SCAN DFPT Γ-point phonons, permittivity and Born charges with their ground state (12 atoms, 4×4×4 k-mesh, further k-points of its own for the field's response): 24 s on 16 vCPUs (Intel Xeon).", "pydefect, finite-size charge corrections, 15 runs: 2 to 5 s each on 4 vCPUs (AMD EPYC), summing to 44 s.", "Its runs, timed or not, include those on the perfect crystal, and any on an element, but not those behind its hull of competing phases."]}}